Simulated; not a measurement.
{"formula": "RbLiAmO3", "space_group": "Cmcm", "property": "magnetic ground state among collinear orders", "method": {"name": "r²SCAN", "program": "dft", "known_error": "On compounds of Ce, Yb and the actinides in our tests, it told rightly whether a magnet has a net moment or is an antiferromagnet in 29 of 41, and gave moments to 30 of 43 that have no magnetic order."}, "notes": ["The moments are spins alone, and a site's is that within a sphere whose radius is about 0.4 of its atom's shortest bond.", "A label such as O1 counts that element's sites, in the structure's order.", "The values with spin–orbit coupling rest on a further run, with no atom moved and the spins started along c. All the others leave it out.", "The polarisation is averaged over about 0.1 eV.", "Nearly all the compounds of Am from which the hull is built are copies of like elements' compounds, so a missing competing phase is likelier than usual.", "A partly filled 5f shell has several states in r²SCAN, and a calculation can end in one that is up to 0.1 eV per atom above the lowest, with another gap and another ranking of the magnetic orders. In our tests against measurement, r²SCAN bound trivalent americium too weakly, by about 0.8 eV for each Am atom, and tetravalent by 0.4. So it can make americium divalent where it really isn't.", "The moments on americium are the spins alone, without the orbital moment, which opposes the spin and is usually as large or larger. The real moments on americium, and their order, may be quite different, or they may vanish.", "r²SCAN can give a metal moments that are too large, or that the real one lacks, and can choose the wrong order."], "caution": "Some of these results are doubtful; see the notes after them.", "structure": {"cell": {"a": 3.517, "b": 12.221, "c": 8.91}, "sites": [["Rb", "4c", 0, 0.2666, 0.25], ["Li", "4c", 0, 0.5424, 0.25], ["Am", "4a", 0, 0, 0], ["O", "4c", 0, 0.9662, 0.25], ["O", "8f", 0, 0.3948, 0.5541]], "relaxed_in": "r²SCAN", "starting_structure": "a guess, made by putting other elements into another crystal's structure, with its cell estimated from like compounds, by learned potentials and a fit to DFT's volumes"}, "values": {"magnetic_order": "ferromagnetic", "kind_of_order_is_decided_in_this_method": false, "net_moment_μB_per_formula_unit": 5.0, "magnetisation_T": 0.61, "site_moments_μB": {"Am": 4.75, "O1": -0.11, "O2": -0.12}, "spin_polarisation_at_fermi_level_percent": 100, "whole_band_gap_of_the_insulating_spin_eV": 4.58, "with_spin_orbit": {"sizes_of_spin_moments_μB": {"Am": 4.53}, "net_spin_moment_μB_per_formula_unit": 4.84}, "without_it_on_the_same_k_points": {"sizes_of_spin_moments_μB": {"Am": 4.75}, "net_spin_moment_μB_per_formula_unit": 5.0}, "list_of_orders": [{"order": "parallel spins", "energy_meV_per_magnetic_atom": 0}, {"order": "spins opposed in none of the Am–Am pairs at 3.52 Å, none at 4.46 Å and all at 6.36 Å", "energy_meV_per_magnetic_atom": 0.5}, {"order": "spins opposed in none of the Am–Am pairs at 3.52 Å, half at 4.46 Å and all at 6.36 Å", "energy_meV_per_magnetic_atom": 18.8}, {"order": "spins opposed in none of the Am–Am pairs at 3.52 Å, half at 4.46 Å and none at 6.36 Å", "energy_meV_per_magnetic_atom": 21}, {"order": "spins opposed in none of the Am–Am pairs at 3.52 Å, all at 4.46 Å and none at 6.36 Å", "energy_meV_per_magnetic_atom": 55}]}, "ground_state": {"method": "r²SCAN", "program": "dft", "energy_above_hull_meV_per_atom": 0}, "notes_on_the_results": {"notes": ["By their coarse meshes of k-points, the list's energies can be several meV off.", "The magnetic order is undecided, since the lowest states are too close to rank with confidence. One of them has opposed spins and no net moment, and the values are for another. The pairs that O bridges at over 140° are Am–O–Am at 4.46 Å (159°).", "This is the lowest state found from 11 collinear starts. The list's distances and energies, per Am, are from rougher runs with fewer k-points, on the structure relaxed from parallel spins. With the two compared states relaxed and with the full k-points, the best other state lies 0.3 meV per Am higher. The list leaves out further states, from +38 up.", "It is a half-metal, with its gap in the minority spin. r²SCAN puts the filled 5f levels of americium too high and the empty ones too low, which can close a gap, and then makes its magnetic order and spin polarisation unreliable. Such salts are usually insulators, so the real crystal may well have a gap."]}}